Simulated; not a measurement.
{"formula": "SbTeI", "space_group": "C2/m", "property": "the gap in a hybrid whose share of exact exchange follows the crystal's screening", "method": {"name": "a dielectric-dependent hybrid, starting from the crystal as relaxed in r²SCAN+rVV10", "program": "dft", "run_in": "DD-r²SCANH with spin–orbit coupling", "in_general": "DD-r²SCANH is r²SCAN with a share 1/ε∞ of exact exchange at every range. Elements beyond Ni bring spin–orbit coupling, except beside some lanthanides. Zero-point motion, narrowing wide gaps by up to 1 eV, is omitted. Allowing for both, over 39 solids (Riemelmoser et al., 2026, Nat. Commun. 17, 8323) its mean error was 0.1 eV for gaps under 4.5 eV and 0.4 above. HSE06 rivals it only below 2 eV. The DFT code gives the permittivity and the levels, and our own scripts find the band edges among them.", "caveats": ["This hybrid has no fitted number, but its authors chose r²SCAN as its base by agreement with measured band gaps, and this crystal may have been among those compared.", "It is sometimes given in P-1, a subgroup of this structure's C2/m."]}, "caution": "Some of these results are doubtful; see the notes after them.", "structure": {"cell": {"a": 13.865, "b": 4.25, "c": 9.355, "beta": 129.02}, "sites": [["Sb", "4i", 0.1322, 0, 0.2553], ["Te", "4i", 0.1761, 0, 0.5955], ["I", "4i", 0.4193, 0, 0.1359]], "relaxed_in": "r²SCAN+rVV10", "starting_structure": "a measured one from the Crystallography Open Database"}, "values": {"band_gap_by_DD-r²SCANH_in_eV": 1.15, "excess_of_the_least_direct_gap_over_the_band_gap_by_DD-r²SCANH_in_eV": 0.32, "electronic_permittivity_by_r²SCAN": 10.86}, "notes_on_the_results": {"notes": ["The DFT code calculated the crystal as relaxed in r²SCAN+rVV10, with no atom moved, in the dielectric-dependent hybrid DD-r²SCANH, which here is r²SCAN with 9.2% exact exchange at every range.", "That share is the inverse of the electronic permittivity, which by perturbation theory in r²SCAN is 10.9, the mean of the principal values 7.4, 11.0 and 14.2. One share is a rough description of screening that differs so much by direction.", "Band gap in DD-r²SCANH, with spin–orbit coupling: 1.15 eV, indirect, from a point near k = (0.01, 0.12, −0.01) to a point near k = (0.27, 0, 0.38). The least direct gap is 1.46 eV, at a point near k = (0.34, 0, 0.35). Without the coupling the band gap is 1.28 eV. The change that the coupling makes was found on a coarser k-mesh. Here k is in the reciprocal axes of the conventional cell."]}, "run_times": {"this_calculation": ["r²SCAN DFPT permittivity and Born charges with their ground state (6 atoms, 120 k-points, 320-point k-mesh for the field's response in a reduced basis): 2.1 min on 16 vCPUs (AMD EPYC).", "r²SCAN-based global hybrid single point, 2 runs (6 atoms): 25 s (45 k-points) and 40 s (81 k-points) on 16 vCPUs (AMD EPYC).", "r²SCAN-based global hybrid single point with band energies, 2 runs (6 atoms, bands at 7 k-points): 86 s (81 k-points) and 1.7 min (45 k-points) on 16 vCPUs.", "r²SCAN+SOC single point with band energies (6 atoms, 60 k-points, with a search for the band edges over many further k-points): 1.7 min on 16 vCPUs (AMD EPYC).", "r²SCAN-based global hybrid+SOC single point with band energies (6 atoms, 45 k-points, bands at 4 k-points): 7.0 min on 16 vCPUs (Intel Xeon).", "Together these used 4.0 vCPU-hours."]}}